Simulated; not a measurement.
{"material": "BeCu on GaN(0001)", "family": "contacts to nitride semiconductors", "design": {"semiconductor": "GaN", "face": "(0001)", "contact": "BeCu"}, "name": "BeCu on GaN(0001)", "semiconductor": "GaN", "semiconductor_face": "(0001)", "contact": "BeCu", "contact_structure": "relaxed from COD 9008807", "contact_space_group": "Pm-3m", "spin": "none, so any magnetic order is left out", "terminating_element": null, "segregated_element": null, "method": "Periodic cells of alternating semiconductor and contact, each with two interfaces and its own orientation of the contact, which takes the strain. The learned potential PET-MAD chose each cell's endings and arrangement. Our DFT code then relaxed all but the semiconductor's middle in r²SCAN (PAW, 480 eV). A barrier joins r²SCAN's Fermi level to the bulk's HSE06 band edges through the electrostatic potential in that middle, with spin–orbit coupling in the valence edge. It is the named face's, and the interface energy is the mean of that face's and the opposite one's. The interface energy is against the bulk semiconductor and the strained contact, whose strain energy is the learned potential's, at the chemical potentials given, which are in the middle of any range that is left free, and against the pure element for any added atoms. That with no reservoir has each cell at the potentials that favour it least, of those that the two crystals allow. A relaxation has settled once its forces are under 0.12 eV/Å and the next step promises under 0.03 eV, or once they are under 0.35 eV/Å and two steps have gained under 0.03 eV.", "check_against_measurements": {"summary": "This method failed its comparison with measurements on such contacts. Against published electron barriers of 13 contacts on GaN and AlN, it was 1.16 eV off (root mean square), though studies of n-type and p-type layers differ by more than that among themselves. Within one study, the difference between two contacts was 1.00 eV off, which is worse than the 0.42 eV of predicting none. AlGaN₂, BN, most compounds and interface energies are unchecked. That comparison came before the search was made to favour stoichiometric faces, and a rerun of most of its cases was still worse than predicting none. The calculated gaps of GaN and AlN are 3.15 and 5.61 eV, against a measured 3.43 (Liu et al., MRS Proceedings) and 6.02 (Physical Review B 82, 075208, 2010). So these values are this method's, and aren't known to be a real contact's.", "properties": {}}, "notes": ["on this polar face the barrier is rough, as the potential's slope in the semiconductor's middle is followed in a straight line to the face", "every interface is clean and at 0 K; the search lets the outer 3 to 4 Å of each crystal mix, which for a reactive metal can take up most or all of the contact, as that may be only 11 Å thick", "the search is short and can miss the lowest arrangement, and the barriers have no image lowering or band bending", "the k-mesh is shifted to leave out the zone's centre, so states at a band's very edge aren't sampled; a negative barrier means that the Fermi level lies in the band, and its size is rough", "VASP supplied the band edges' small steps from the k-mesh to the true extrema, and the spin–orbit shift", "in choosing the cells, any more or less N than a stoichiometric face has was priced at whichever end of the semiconductor's range of chemical potentials favours it least", "the search could add or remove outer atoms, so the element that meets the contact needn't be the one that usually ends this face"], "caution": "Some of these results are doubtful; see the notes after them.", "electron_barrier_eV": 0.28, "hole_barrier_eV": 2.87, "hse06_band_gap_eV": 3.15, "interface_energy_J_per_m2": 0.23, "interface_energy_with_no_reservoir_J_per_m2": 1.02, "values_are": "means over the cells", "cells_without_a_result": 0, "barrier_standard_error_eV": 0.2, "barrier_standard_error_is": "from these cells' scatter", "chemical_potentials_against_the_elements_eV": {"Ga": -0.65, "N": -0.65, "Be": -0.11, "Cu": -0.11}, "cells": [{"contact_face": "(100)", "contact_strains_percent": [3.3, -0.6], "area_angstrom2": 44.0, "formula": "Be37Cu30Ga40N45", "electron_barrier_eV": 0.48, "hole_barrier_eV": 2.67, "interface_energy_J_per_m2": 0.29, "rough_electron_barrier_at_the_opposite_face_eV": 1.46, "k_mesh": [6, 4, 1], "largest_force_eV_per_angstrom": 0.108, "relaxation_settled": true, "thickest_mixed_layer_angstrom": 2.4, "contact_atoms": 67, "contact_atoms_over_3.6_angstrom_from_the_semiconductors": 41, "structure_from_the_learned_potential": {"lattice_angstrom": [[0.0, 5.523, 0.0], [-7.971, -2.761, 0.0], [1.812, 1.379, 36.67]], "species": ["Be", "Be", "Be", "Be", "Be", "Be", "Cu", "Cu", "Cu", "Cu", "Cu", "Cu", "Be", "Ga", "Be", "Be", "Be", "Be", "N", "N", "N", "N", "N", "Ga", "Ga", "Ga", "Ga", "Be", "N", "N", "N", "N", "N", "Ga", "Ga", "Ga", "Ga", "Ga", "N", "N", "N", "N", "N", "Ga", "Ga", "Ga", "Ga", "Ga", "N", "N", "N", "N", "N", "Ga", "Ga", "Ga", "Ga", "Ga", "N", "N", "N", "N", "N", "Ga", "Ga", "Ga", "Ga", "Ga", "N", "N", "N", "N", "N", "Ga", "Ga", "Ga", "Ga", "Ga", "N", "N", "N", "N", "N", "Ga", "Ga", "Ga", "Ga", "Ga", "Ga", "Ga", "N", "N", "N", "N", "N", "Ga", "Ga", "Ga", "Be", "Be", "N", "N", "N", "N", "Be", "N", "Be", "Be", "Be", "Be", "Cu", "Cu", "Cu", "Cu", "Cu", "Cu", "Be", "Be", "Be", "Be", "Be", "Be", "Cu", "Cu", "Cu", "Cu", "Cu", "Cu", "Be", "Be", "Be", "Be", "Be", "Be", "Cu", "Cu", "Cu", "Cu", "Cu", "Cu", "Be", "Be", "Be", "Be", "Be", "Be", "Cu", "Cu", "Cu", "Cu", "Cu", "Cu"], "cartesian_positions_angstrom": [[-0.207, 0.092, -15.086], [-2.919, 0.07, -15.039], [-5.533, 2.832, -15.019], [-0.242, 2.834, -14.982], [-5.552, 0.091, -14.984], [-2.868, 2.858, -14.924], [-1.532, 4.362, -13.702], [-1.586, 1.345, -13.689], [-6.851, -1.393, -13.69], [-4.219, 1.439, -13.667], [-4.239, -1.272, -13.663], [-6.856, 1.537, -13.651], [-2.747, 2.956, -12.348], [-0.277, 2.777, -12.161], [-3.1, 0.063, -12.252], [-5.83, 0.056, -12.231], [-5.26, 2.82, -12.237], [-0.099, 0.116, -12.18], [-1.83, 2.95, -10.926], [-6.521, -0.038, -10.661], [-3.254, 0.053, -10.637], [-4.886, 2.769, -10.644], [-0.028, 0.135, -10.556], [-3.233, 1.875, -10.034], [-1.631, 4.684, -10.027], [-4.818, -0.926, -10.003], [-6.468, 1.818, -9.985], [-7.678, -1.124, -9.815], [-7.943, -0.928, -8.183], [-3.18, 1.858, -8.105], [-1.601, 4.6, -8.096], [-4.792, -0.912, -8.078], [-6.382, 1.835, -8.059], [-1.556, 2.75, -7.494], [-0.01, 0.019, -7.457], [-3.189, 0.007, -7.45], [-6.398, -0.005, -7.439], [-4.783, 2.763, -7.441], [-6.38, -0.002, -5.5], [-3.188, 0.003, -5.508], [-4.778, 2.762, -5.502], [-0.002, 0.004, -5.51], [-1.585, 2.758, -5.533], [-0.002, 1.84, -4.861], [-4.782, -0.918, -4.863], [-6.378, 1.843, -4.866], [-1.592, 4.598, -4.872], [-3.179, 1.845, -4.868], [0.0, 1.841, -2.917], [-4.783, -0.92, -2.917], [-6.377, 1.841, -2.917], [-1.594, 4.602, -2.917], [-3.188, 1.841, -2.917], [-6.377, 0.0, -2.277], [-3.188, 0.0, -2.277], [-4.783, 2.761, -2.277], [0.0, 0.0, -2.277], [-1.594, 2.761, -2.277], [-6.377, 0.0, -0.32], [-3.188, 0.0, -0.32], [-4.783, 2.761, -0.32], [0.0, 0.0, -0.32], [-1.594, 2.761, -0.32], [0.0, 1.841, 0.32], [-4.783, -0.92, 0.32], [-6.377, 1.841, 0.32], [-1.594, 4.602, 0.32], [-3.188, 1.841, 0.32], [0.0, 1.841, 2.277], [-4.783, -0.92, 2.277], [-6.377, 1.841, 2.277], [-1.594, 4.602, 2.277], [-3.188, 1.841, 2.277], [-6.377, 0.0, 2.917], [-3.188, 0.0, 2.917], [-4.783, 2.761, 2.917], [0.0, 0.0, 2.917], [-1.594, 2.761, 2.917], [-6.385, 0.0, 4.888], [-3.186, 0.003, 4.887], [-4.785, 2.766, 4.882], [0.005, -0.005, 4.884], [-1.6, 2.756, 4.891], [-0.007, 1.832, 5.497], [-4.784, -0.914, 5.493], [-6.37, 1.843, 5.5], [-1.587, 4.601, 5.488], [-3.201, 1.844, 5.5], [-6.412, 0.002, 8.059], [-1.617, 2.749, 8.056], [-6.357, 1.841, 7.482], [-1.574, 4.592, 7.469], [-3.219, 1.843, 7.49], [-4.785, -0.895, 7.464], [-0.025, 1.812, 7.483], [-3.164, -0.002, 8.052], [-7.951, 2.731, 8.104], [-4.792, 2.79, 8.119], [-4.811, -0.541, 10.314], [-0.245, 2.264, 10.62], [-4.806, 3.285, 10.062], [-3.035, -0.139, 10.079], [-7.759, 2.561, 10.114], [-1.754, 2.768, 10.071], [-1.311, 4.672, 10.539], [-6.542, -0.168, 10.059], [-3.216, 3.648, 10.393], [-2.596, 1.359, 10.652], [-6.43, -1.91, 10.359], [-6.799, 1.306, 10.824], [-4.898, 2.737, 12.119], [-7.896, 3.015, 12.293], [-2.508, 0.025, 12.539], [-5.098, 0.132, 12.635], [-2.259, 2.816, 12.513], [-7.664, 0.086, 12.724], [-6.38, 1.687, 13.614], [-3.727, 1.565, 13.751], [-6.318, -1.464, 13.702], [-3.793, 4.091, 13.742], [-1.089, 1.384, 13.835], [-1.053, 4.315, 13.789], [-5.092, 0.094, 15.117], [-7.684, 0.094, 15.163], [-2.367, 2.859, 15.126], [-5.066, 2.818, 15.142], [-7.682, 2.842, 15.12], [-2.467, 0.064, 15.121], [-3.753, 4.203, 16.427], [-6.372, -1.316, 16.45], [-1.079, 1.433, 16.414], [-3.727, 1.475, 16.429], [-6.386, 1.478, 16.469], [-1.066, 4.255, 16.426], [-5.054, 0.084, 17.743], [-7.721, 0.074, 17.739], [-2.391, 2.847, 17.743], [-5.052, 2.837, 17.772], [-7.718, 2.852, 17.76], [-2.416, 0.077, 17.744], [-3.737, 4.218, 19.056], [-6.382, -1.292, 19.061], [-1.083, 1.456, 19.052], [-3.711, 1.465, 19.054], [-6.394, 1.453, 19.05], [-1.075, 4.229, 19.043], [-5.051, 0.102, 20.37], [-7.731, 0.091, 20.367], [-2.394, 2.857, 20.372], [-5.058, 2.821, 20.379], [-7.719, 2.833, 20.367], [-2.404, 0.067, 20.377]]}, "structure_relaxed_in_r2scan": {"lattice_angstrom": [[0.0, 5.523, 0.0], [-7.971, -2.761, 0.0], [1.846, 1.381, 36.775]], "species": ["Be", "Be", "Be", "Be", "Be", "Be", "Cu", "Cu", "Cu", "Cu", "Cu", "Cu", "Be", "Ga", "Be", "Be", "Be", "Be", "N", "N", "N", "N", "N", "Ga", "Ga", "Ga", "Ga", "Be", "N", "N", "N", "N", "N", "Ga", "Ga", "Ga", "Ga", "Ga", "N", "N", "N", "N", "N", "Ga", "Ga", "Ga", "Ga", "Ga", "N", "N", "N", "N", "N", "Ga", "Ga", "Ga", "Ga", "Ga", "N", "N", "N", "N", "N", "Ga", "Ga", "Ga", "Ga", "Ga", "N", "N", "N", "N", "N", "Ga", "Ga", "Ga", "Ga", "Ga", "N", "N", "N", "N", "N", "Ga", "Ga", "Ga", "Ga", "Ga", "Ga", "Ga", "N", "N", "N", "N", "N", "Ga", "Ga", "Ga", "Be", "Be", "N", "N", "N", "N", "Be", "N", "Be", "Be", "Be", "Be", "Cu", "Cu", "Cu", "Cu", "Cu", "Cu", "Be", "Be", "Be", "Be", "Be", "Be", "Cu", "Cu", "Cu", "Cu", "Cu", "Cu", "Be", "Be", "Be", "Be", "Be", "Be", "Cu", "Cu", "Cu", "Cu", "Cu", "Cu", "Be", "Be", "Be", "Be", "Be", "Be", "Cu", "Cu", "Cu", "Cu", "Cu", "Cu"], "cartesian_positions_angstrom": [[-0.228, 0.094, -15.128], [-2.979, 0.084, -15.094], [-5.58, 2.849, -15.063], [-0.297, 2.856, -15.044], [-5.586, 0.097, -15.026], [-2.882, 2.873, -14.967], [-1.585, 4.391, -13.759], [-1.628, 1.341, -13.743], [-6.886, -1.378, -13.707], [-4.25, 1.452, -13.692], [-4.286, -1.263, -13.682], [-6.877, 1.546, -13.661], [-2.77, 2.984, -12.394], [-0.351, 2.8, -12.248], [-3.147, 0.066, -12.252], [-5.913, 0.045, -12.197], [-5.238, 2.829, -12.216], [-0.07, 0.125, -12.17], [-1.859, 2.96, -10.953], [-6.476, -0.048, -10.612], [-3.248, 0.06, -10.642], [-4.902, 2.771, -10.62], [-0.027, 0.137, -10.555], [-3.241, 1.88, -10.05], [-1.631, 4.693, -10.044], [-4.807, -0.921, -9.991], [-6.468, 1.812, -9.976], [-7.652, -1.122, -9.83], [-7.938, -0.93, -8.178], [-3.179, 1.853, -8.099], [-1.597, 4.597, -8.093], [-4.779, -0.917, -8.05], [-6.381, 1.834, -8.034], [-1.555, 2.748, -7.51], [-0.009, 0.017, -7.467], [-3.182, 0.005, -7.457], [-6.391, -0.009, -7.446], [-4.777, 2.759, -7.445], [-6.378, -0.005, -5.49], [-3.183, 0.002, -5.501], [-4.776, 2.759, -5.491], [-0.001, 0.004, -5.504], [-1.582, 2.757, -5.53], [-0.001, 1.839, -4.87], [-4.779, -0.92, -4.873], [-6.377, 1.841, -4.877], [-1.59, 4.596, -4.882], [-3.175, 1.843, -4.878], [0.0, 1.841, -2.917], [-4.783, -0.92, -2.917], [-6.377, 1.841, -2.917], [-1.594, 4.602, -2.917], [-3.188, 1.841, -2.917], [-6.377, 0.0, -2.277], [-3.188, 0.0, -2.277], [-4.783, 2.761, -2.277], [0.0, 0.0, -2.277], [-1.594, 2.761, -2.277], [-6.377, 0.0, -0.32], [-3.188, 0.0, -0.32], [-4.783, 2.761, -0.32], [0.0, 0.0, -0.32], [-1.594, 2.761, -0.32], [0.0, 1.841, 0.32], [-4.783, -0.92, 0.32], [-6.377, 1.841, 0.32], [-1.594, 4.602, 0.32], [-3.188, 1.841, 0.32], [0.0, 1.841, 2.277], [-4.783, -0.92, 2.277], [-6.377, 1.841, 2.277], [-1.594, 4.602, 2.277], [-3.188, 1.841, 2.277], [-6.377, 0.0, 2.917], [-3.188, 0.0, 2.917], [-4.783, 2.761, 2.917], [0.0, 0.0, 2.917], [-1.594, 2.761, 2.917], [-6.385, -0.004, 4.873], [-3.183, -0.004, 4.871], [-4.784, 2.762, 4.867], [0.008, -0.011, 4.867], [-1.6, 2.749, 4.872], [-0.008, 1.823, 5.504], [-4.784, -0.918, 5.499], [-6.368, 1.836, 5.51], [-1.584, 4.592, 5.495], [-3.202, 1.837, 5.508], [-6.411, -0.012, 8.078], [-1.617, 2.731, 8.074], [-6.352, 1.83, 7.468], [-1.569, 4.574, 7.445], [-3.222, 1.832, 7.469], [-4.785, -0.903, 7.443], [-0.025, 1.797, 7.461], [-3.159, -0.016, 8.069], [-7.95, 2.713, 8.12], [-4.791, 2.791, 8.137], [-4.808, -0.563, 10.416], [-0.271, 2.3, 10.65], [-4.809, 3.278, 10.058], [-3.013, -0.158, 10.039], [-7.761, 2.547, 10.092], [-1.777, 2.712, 10.039], [-1.317, 4.752, 10.582], [-6.554, -0.18, 10.036], [-3.205, 3.625, 10.394], [-2.611, 1.336, 10.678], [-6.443, -1.917, 10.356], [-6.809, 1.287, 10.825], [-4.916, 2.822, 12.164], [-7.85, 2.988, 12.363], [-2.488, 0.05, 12.595], [-5.083, 0.158, 12.64], [-2.272, 2.845, 12.548], [-7.675, 0.098, 12.724], [-6.371, 1.682, 13.663], [-3.725, 1.581, 13.78], [-6.31, -1.436, 13.738], [-3.792, 4.132, 13.772], [-1.08, 1.414, 13.872], [-1.054, 4.323, 13.821], [-5.089, 0.119, 15.13], [-7.677, 0.113, 15.164], [-2.371, 2.877, 15.148], [-5.055, 2.83, 15.174], [-7.684, 2.855, 15.15], [-2.457, 0.082, 15.147], [-3.752, 4.224, 16.464], [-6.37, -1.3, 16.479], [-1.081, 1.448, 16.456], [-3.725, 1.486, 16.482], [-6.382, 1.497, 16.516], [-1.064, 4.268, 16.476], [-5.061, 0.093, 17.774], [-7.714, 0.082, 17.769], [-2.387, 2.867, 17.78], [-5.051, 2.855, 17.8], [-7.718, 2.874, 17.792], [-2.422, 0.087, 17.776], [-3.748, 4.239, 19.109], [-6.369, -1.292, 19.118], [-1.101, 1.464, 19.1], [-3.715, 1.475, 19.105], [-6.402, 1.482, 19.11], [-1.064, 4.249, 19.09], [-5.064, 0.12, 20.448], [-7.735, 0.092, 20.429], [-2.398, 2.881, 20.447], [-5.047, 2.828, 20.452], [-7.73, 2.864, 20.426], [-2.409, 0.067, 20.453]]}}, {"contact_face": "(100)", "contact_strains_percent": [4.4, 3.3], "area_angstrom2": 61.6, "formula": "Be51Cu40Ga55N63", "electron_barrier_eV": 0.08, "hole_barrier_eV": 3.07, "interface_energy_J_per_m2": 0.18, "rough_electron_barrier_at_the_opposite_face_eV": 1.19, "k_mesh": [6, 2, 1], "largest_force_eV_per_angstrom": 0.087, "relaxation_settled": true, "thickest_mixed_layer_angstrom": 1.1, "contact_atoms": 91, "contact_atoms_over_3.6_angstrom_from_the_semiconductors": 56, "structure_from_the_learned_potential": {"lattice_angstrom": [[0.0, 5.523, 0.0], [-11.159, -2.761, 0.0], [-2.296, 1.293, 36.219]], "species": ["Be", "Be", "Be", "Be", "Be", "Be", "Be", "Be", "Cu", "Cu", "Cu", "Cu", "Cu", "Cu", "Cu", "Cu", "Be", "Be", "Be", "Be", "Be", "Be", "Be", "Be", "N", "N", "N", "N", "N", "N", "N", "Ga", "Ga", "Ga", "Ga", "Ga", "Ga", "Be", "N", "N", "N", "N", "N", "N", "N", "Ga", "Ga", "Ga", "Ga", "Ga", "Ga", "Ga", "N", "N", "N", "N", "N", "N", "N", "Ga", "Ga", "Ga", "Ga", "Ga", "Ga", "Ga", "N", "N", "N", "N", "N", "N", "N", "Ga", "Ga", "Ga", "Ga", "Ga", "Ga", "Ga", "N", "N", "N", "N", "N", "N", "N", "Ga", "Ga", "Ga", "Ga", "Ga", "Ga", "Ga", "N", "N", "N", "N", "N", "N", "N", "Ga", "Ga", "Ga", "Ga", "Ga", "Ga", "Ga", "N", "N", "N", "N", "N", "N", "N", "Ga", "Ga", "Ga", "Ga", "Ga", "Ga", "Ga", "Ga", "N", "N", "N", "N", "N", "N", "Ga", "Ga", "N", "Ga", "Ga", "Ga", "Ga", "Be", "Be", "N", "N", "N", "N", "N", "N", "Be", "N", "Be", "Be", "Be", "Be", "Be", "Be", "Be", "Cu", "Cu", "Cu", "Cu", "Cu", "Cu", "Cu", "Cu", "Be", "Be", "Be", "Be", "Be", "Be", "Be", "Be", "Cu", "Cu", "Cu", "Cu", "Cu", "Cu", "Cu", "Cu", "Be", "Be", "Be", "Be", "Be", "Be", "Be", "Be", "Cu", "Cu", "Cu", "Cu", "Cu", "Cu", "Cu", "Cu", "Be", "Be", "Be", "Be", "Be", "Be", "Be", "Be", "Cu", "Cu", "Cu", "Cu", "Cu", "Cu", "Cu", "Cu"], "cartesian_positions_angstrom": [[-6.207, 0.054, -14.998], [-3.463, 0.026, -15.011], [-0.65, 0.051, -14.992], [-9.053, 0.02, -14.936], [-6.263, 2.775, -14.91], [-0.718, 2.789, -14.918], [-3.401, 2.813, -14.919], [-9.011, 2.806, -14.863], [-4.798, 1.386, -13.721], [-4.84, 4.221, -13.702], [-2.038, 4.285, -13.705], [-7.578, -1.262, -13.681], [-2.054, 1.324, -13.694], [-10.488, 1.408, -13.684], [-10.465, -1.332, -13.671], [-7.641, 1.308, -13.628], [-8.858, 2.875, -12.397], [-6.105, 0.037, -12.318], [-3.489, 0.003, -12.292], [-1.053, 2.816, -12.288], [-9.323, 0.036, -12.306], [-0.372, 0.039, -12.263], [-5.014, 2.794, -12.053], [-7.442, 1.435, -11.385], [-8.183, 2.778, -10.858], [-1.567, 2.78, -10.733], [-3.273, 0.011, -10.683], [-9.54, 0.019, -10.678], [-0.109, 0.014, -10.659], [-6.439, 0.257, -10.642], [-4.914, 2.746, -10.49], [-3.18, 1.868, -10.087], [-7.97, -0.96, -10.063], [-1.681, 4.603, -10.043], [-11.156, -0.917, -10.034], [-9.688, 1.847, -10.013], [-4.84, -0.894, -9.996], [-6.009, 1.732, -9.716], [-3.173, 1.855, -8.123], [-7.958, -0.944, -8.127], [-6.347, 1.829, -8.125], [-1.614, 4.605, -8.098], [-11.154, -0.917, -8.097], [-9.574, 1.84, -8.094], [-4.797, -0.898, -8.073], [-7.944, 2.739, -7.484], [-4.775, 2.769, -7.454], [-9.555, -0.011, -7.46], [-3.194, 0.023, -7.449], [-1.594, 2.768, -7.451], [-0.013, 0.002, -7.447], [-6.391, 0.011, -7.44], [-9.56, -0.004, -5.516], [-6.383, -0.001, -5.502], [-7.967, 2.757, -5.529], [-3.189, 0.007, -5.506], [-4.778, 2.764, -5.509], [-0.0, -0.0, -5.507], [-1.591, 2.764, -5.508], [0.003, 1.842, -4.865], [-7.971, -0.928, -4.865], [-9.56, 1.84, -4.871], [-4.782, -0.918, -4.865], [-6.375, 1.843, -4.866], [-1.595, 4.605, -4.863], [-3.186, 1.846, -4.861], [0.0, 1.841, -2.917], [-7.971, -0.92, -2.917], [-9.565, 1.841, -2.917], [-4.783, -0.92, -2.917], [-6.377, 1.841, -2.917], [-1.594, 4.602, -2.917], [-3.188, 1.841, -2.917], [-9.565, 0.0, -2.277], [-6.377, 0.0, -2.277], [-7.971, 2.761, -2.277], [-3.188, 0.0, -2.277], [-4.783, 2.761, -2.277], [0.0, 0.0, -2.277], [-1.594, 2.761, -2.277], [-9.565, 0.0, -0.32], [-6.377, 0.0, -0.32], [-7.971, 2.761, -0.32], [-3.188, 0.0, -0.32], [-4.783, 2.761, -0.32], [0.0, 0.0, -0.32], [-1.594, 2.761, -0.32], [0.0, 1.841, 0.32], [-7.971, -0.92, 0.32], [-9.565, 1.841, 0.32], [-4.783, -0.92, 0.32], [-6.377, 1.841, 0.32], [-1.594, 4.602, 0.32], [-3.188, 1.841, 0.32], [0.0, 1.841, 2.277], [-7.971, -0.92, 2.277], [-9.565, 1.841, 2.277], [-4.783, -0.92, 2.277], [-6.377, 1.841, 2.277], [-1.594, 4.602, 2.277], [-3.188, 1.841, 2.277], [-9.565, 0.0, 2.917], [-6.377, 0.0, 2.917], [-7.971, 2.761, 2.917], [-3.188, 0.0, 2.917], [-4.783, 2.761, 2.917], [0.0, 0.0, 2.917], [-1.594, 2.761, 2.917], [-9.565, 0.006, 4.881], [-6.388, 0.008, 4.872], [-7.966, 2.776, 4.878], [-3.176, -0.02, 4.914], [-4.788, 2.748, 4.871], [-0.006, -0.0, 4.922], [-1.592, 2.756, 4.911], [0.017, 1.853, 5.509], [-7.974, -0.908, 5.505], [-9.542, 1.845, 5.485], [-4.811, -0.934, 5.453], [-6.387, 1.842, 5.494], [-1.581, 4.583, 5.525], [-3.201, 1.838, 5.472], [-3.301, -0.031, 7.942], [-3.232, 1.807, 7.449], [-7.982, -0.881, 7.473], [-6.392, 1.848, 7.469], [-9.5, 1.86, 7.446], [0.037, 1.866, 7.5], [-4.851, -0.957, 7.405], [-6.406, 0.03, 8.094], [-11.01, 2.8, 8.05], [-1.577, 4.546, 7.658], [-7.946, 2.816, 8.108], [-9.534, 0.062, 8.152], [-4.814, 2.746, 8.073], [-1.617, 2.587, 8.135], [-1.601, 4.82, 9.45], [-4.667, -0.827, 10.194], [-9.415, 0.308, 10.116], [-6.088, -0.032, 10.06], [-7.936, 3.04, 10.074], [-0.187, 5.393, 9.979], [-4.908, 2.953, 10.083], [-1.885, 2.272, 10.1], [-8.392, 1.535, 10.687], [-3.118, -0.43, 9.934], [-6.475, 3.798, 10.363], [-10.67, 1.309, 10.629], [-3.122, 3.343, 10.462], [-8.785, -1.176, 10.687], [-5.602, 1.442, 10.728], [-0.567, 1.311, 10.7], [-2.836, 1.022, 10.793], [-10.095, -0.15, 12.261], [-7.013, 0.007, 12.175], [-7.18, 2.672, 12.334], [-1.527, 2.76, 12.246], [-4.294, 0.05, 12.447], [-4.365, 2.65, 12.304], [-9.927, 2.785, 12.39], [-1.546, -0.122, 12.439], [-8.483, -1.316, 13.48], [-8.563, 1.244, 13.468], [-2.885, 1.368, 13.54], [-5.786, 1.365, 13.572], [-0.231, 1.343, 13.584], [-0.114, 4.056, 13.583], [-5.75, 4.08, 13.577], [-2.996, 4.03, 13.579], [-1.561, 2.728, 14.868], [-4.364, 2.686, 14.872], [-7.209, 2.721, 14.86], [-9.908, 2.729, 14.886], [-1.561, -0.081, 14.912], [-4.351, -0.038, 14.912], [-7.13, -0.036, 14.848], [-9.906, -0.07, 14.853], [-0.171, 1.335, 16.139], [-2.932, 1.34, 16.15], [-5.781, 1.342, 16.14], [-8.545, 1.311, 16.143], [-0.133, 4.08, 16.139], [-2.971, 4.072, 16.153], [-5.762, 4.08, 16.128], [-8.53, -1.408, 16.148], [-1.547, 2.718, 17.44], [-4.36, 2.7, 17.418], [-7.16, 2.714, 17.427], [-9.931, 2.714, 17.44], [-1.551, -0.06, 17.44], [-4.354, -0.043, 17.423], [-7.147, -0.052, 17.437], [-9.933, -0.058, 17.432], [-0.169, 1.327, 18.716], [-2.942, 1.335, 18.69], [-5.766, 1.326, 18.69], [-8.54, 1.332, 18.71], [-0.154, 4.089, 18.706], [-2.96, 4.083, 18.694], [-5.74, 4.094, 18.68], [-8.553, -1.438, 18.706], [-1.559, 2.716, 19.997], [-4.362, 2.706, 19.961], [-7.13, 2.739, 19.974], [-9.951, 2.705, 20.025], [-1.563, -0.057, 19.994], [-4.342, -0.045, 19.958], [-7.149, -0.08, 19.988], [-9.932, -0.054, 19.993]]}, "structure_relaxed_in_r2scan": {"lattice_angstrom": [[0.0, 5.523, 0.0], [-11.159, -2.761, 0.0], [-2.297, 1.309, 36.294]], "species": ["Be", "Be", "Be", "Be", "Be", "Be", "Be", "Be", "Cu", "Cu", "Cu", "Cu", "Cu", "Cu", "Cu", "Cu", "Be", "Be", "Be", "Be", "Be", "Be", "Be", "Be", "N", "N", "N", "N", "N", "N", "N", "Ga", "Ga", "Ga", "Ga", "Ga", "Ga", "Be", "N", "N", "N", "N", "N", "N", "N", "Ga", "Ga", "Ga", "Ga", "Ga", "Ga", "Ga", "N", "N", "N", "N", "N", "N", "N", "Ga", "Ga", "Ga", "Ga", "Ga", "Ga", "Ga", "N", "N", "N", "N", "N", "N", "N", "Ga", "Ga", "Ga", "Ga", "Ga", "Ga", "Ga", "N", "N", "N", "N", "N", "N", "N", "Ga", "Ga", "Ga", "Ga", "Ga", "Ga", "Ga", "N", "N", "N", "N", "N", "N", "N", "Ga", "Ga", "Ga", "Ga", "Ga", "Ga", "Ga", "N", "N", "N", "N", "N", "N", "N", "Ga", "Ga", "Ga", "Ga", "Ga", "Ga", "Ga", "Ga", "N", "N", "N", "N", "N", "N", "Ga", "Ga", "N", "Ga", "Ga", "Ga", "Ga", "Be", "Be", "N", "N", "N", "N", "N", "N", "Be", "N", "Be", "Be", "Be", "Be", "Be", "Be", "Be", "Cu", "Cu", "Cu", "Cu", "Cu", "Cu", "Cu", "Cu", "Be", "Be", "Be", "Be", "Be", "Be", "Be", "Be", "Cu", "Cu", "Cu", "Cu", "Cu", "Cu", "Cu", "Cu", "Be", "Be", "Be", "Be", "Be", "Be", "Be", "Be", "Cu", "Cu", "Cu", "Cu", "Cu", "Cu", "Cu", "Cu", "Be", "Be", "Be", "Be", "Be", "Be", "Be", "Be", "Cu", "Cu", "Cu", "Cu", "Cu", "Cu", "Cu", "Cu"], "cartesian_positions_angstrom": [[-6.194, 0.082, -15.0], [-3.455, 0.005, -15.023], [-0.621, 0.078, -15.014], [-9.059, 0.042, -14.942], [-6.26, 2.765, -14.902], [-0.715, 2.774, -14.929], [-3.379, 2.842, -14.929], [-8.984, 2.797, -14.861], [-4.759, 1.39, -13.723], [-4.839, 4.232, -13.694], [-2.013, 4.298, -13.728], [-7.58, -1.245, -13.696], [-2.054, 1.318, -13.708], [-10.492, 1.414, -13.696], [-10.45, -1.331, -13.673], [-7.625, 1.31, -13.607], [-8.821, 2.886, -12.396], [-6.09, 0.048, -12.306], [-3.47, -0.014, -12.293], [-1.099, 2.821, -12.3], [-9.32, 0.043, -12.298], [-0.373, 0.041, -12.263], [-5.061, 2.801, -12.075], [-7.439, 1.437, -11.391], [-8.191, 2.78, -10.837], [-1.567, 2.782, -10.724], [-3.284, 0.006, -10.672], [-9.537, 0.018, -10.667], [-0.126, 0.017, -10.651], [-6.436, 0.254, -10.628], [-4.93, 2.742, -10.497], [-3.192, 1.868, -10.104], [-7.966, -0.954, -10.062], [-1.69, 4.605, -10.044], [-11.156, -0.916, -10.043], [-9.698, 1.849, -10.021], [-4.852, -0.898, -10.003], [-6.015, 1.721, -9.722], [-3.178, 1.855, -8.114], [-7.962, -0.941, -8.105], [-6.35, 1.827, -8.114], [-1.618, 4.605, -8.08], [-11.157, -0.917, -8.084], [-9.581, 1.839, -8.08], [-4.799, -0.902, -8.056], [-7.95, 2.738, -7.497], [-4.777, 2.768, -7.463], [-9.559, -0.011, -7.468], [-3.198, 0.023, -7.459], [-1.597, 2.766, -7.462], [-0.018, 0.002, -7.456], [-6.392, 0.008, -7.446], [-9.562, -0.004, -5.508], [-6.384, 0.0, -5.492], [-7.967, 2.755, -5.522], [-3.191, 0.007, -5.499], [-4.78, 2.763, -5.5], [-0.002, 0.0, -5.499], [-1.593, 2.763, -5.5], [0.001, 1.842, -4.876], [-7.973, -0.93, -4.877], [-9.561, 1.84, -4.882], [-4.784, -0.918, -4.876], [-6.377, 1.843, -4.876], [-1.597, 4.604, -4.875], [-3.188, 1.845, -4.872], [0.0, 1.841, -2.917], [-7.971, -0.92, -2.917], [-9.565, 1.841, -2.917], [-4.783, -0.92, -2.917], [-6.377, 1.841, -2.917], [-1.594, 4.602, -2.917], [-3.188, 1.841, -2.917], [-9.565, 0.0, -2.277], [-6.377, 0.0, -2.277], [-7.971, 2.761, -2.277], [-3.188, 0.0, -2.277], [-4.783, 2.761, -2.277], [0.0, 0.0, -2.277], [-1.594, 2.761, -2.277], [-9.565, 0.0, -0.32], [-6.377, 0.0, -0.32], [-7.971, 2.761, -0.32], [-3.188, 0.0, -0.32], [-4.783, 2.761, -0.32], [0.0, 0.0, -0.32], [-1.594, 2.761, -0.32], [0.0, 1.841, 0.32], [-7.971, -0.92, 0.32], [-9.565, 1.841, 0.32], [-4.783, -0.92, 0.32], [-6.377, 1.841, 0.32], [-1.594, 4.602, 0.32], [-3.188, 1.841, 0.32], [0.0, 1.841, 2.277], [-7.971, -0.92, 2.277], [-9.565, 1.841, 2.277], [-4.783, -0.92, 2.277], [-6.377, 1.841, 2.277], [-1.594, 4.602, 2.277], [-3.188, 1.841, 2.277], [-9.565, 0.0, 2.917], [-6.377, 0.0, 2.917], [-7.971, 2.761, 2.917], [-3.188, 0.0, 2.917], [-4.783, 2.761, 2.917], [0.0, 0.0, 2.917], [-1.594, 2.761, 2.917], [-9.572, 0.002, 4.863], [-6.39, 0.006, 4.853], [-7.969, 2.774, 4.861], [-3.179, -0.027, 4.889], [-4.792, 2.742, 4.854], [-0.012, -0.005, 4.898], [-1.598, 2.75, 4.893], [0.011, 1.847, 5.521], [-7.978, -0.908, 5.508], [-9.549, 1.842, 5.488], [-4.814, -0.939, 5.459], [-6.391, 1.837, 5.505], [-1.587, 4.572, 5.552], [-3.208, 1.827, 5.485], [-3.314, -0.062, 7.974], [-3.252, 1.784, 7.436], [-7.984, -0.879, 7.445], [-6.403, 1.842, 7.452], [-9.508, 1.857, 7.42], [0.038, 1.854, 7.488], [-4.862, -0.966, 7.381], [-6.404, 0.024, 8.119], [-11.025, 2.782, 8.058], [-1.585, 4.52, 7.603], [-7.96, 2.819, 8.111], [-9.523, 0.065, 8.172], [-4.834, 2.748, 8.098], [-1.629, 2.553, 8.149], [-1.604, 4.758, 9.488], [-4.654, -0.786, 10.4], [-9.365, 0.326, 10.094], [-6.081, -0.039, 10.039], [-7.941, 3.061, 10.03], [-0.195, 5.352, 9.945], [-4.93, 2.931, 10.067], [-1.91, 2.237, 10.085], [-8.365, 1.581, 10.719], [-3.12, -0.496, 9.889], [-6.465, 3.786, 10.322], [-10.603, 1.336, 10.66], [-3.195, 3.257, 10.412], [-8.755, -1.157, 10.72], [-5.528, 1.405, 10.767], [-0.618, 1.235, 10.748], [-2.85, 0.923, 10.811], [-10.098, -0.135, 12.317], [-6.93, 0.016, 12.197], [-7.148, 2.699, 12.402], [-1.553, 2.755, 12.285], [-4.244, 0.103, 12.528], [-4.332, 2.692, 12.385], [-9.921, 2.8, 12.439], [-1.584, -0.062, 12.534], [-8.461, -1.278, 13.49], [-8.532, 1.251, 13.484], [-2.874, 1.435, 13.703], [-5.771, 1.382, 13.654], [-0.22, 1.367, 13.65], [-0.117, 4.079, 13.623], [-5.71, 4.123, 13.623], [-2.988, 4.03, 13.669], [-1.506, 2.76, 14.942], [-4.386, 2.706, 14.944], [-7.192, 2.751, 14.915], [-9.874, 2.75, 14.91], [-1.553, -0.066, 14.984], [-4.324, -0.005, 14.967], [-7.131, -0.021, 14.898], [-9.888, -0.043, 14.888], [-0.141, 1.365, 16.2], [-2.91, 1.402, 16.225], [-5.792, 1.351, 16.207], [-8.526, 1.332, 16.206], [-0.098, 4.098, 16.201], [-2.959, 4.06, 16.218], [-5.752, 4.118, 16.194], [-8.525, -1.384, 16.207], [-1.509, 2.746, 17.527], [-4.378, 2.72, 17.49], [-7.15, 2.746, 17.493], [-9.916, 2.734, 17.476], [-1.541, -0.041, 17.503], [-4.324, -0.018, 17.475], [-7.149, -0.043, 17.515], [-9.906, -0.034, 17.494], [-0.135, 1.342, 18.782], [-2.93, 1.389, 18.742], [-5.759, 1.329, 18.757], [-8.529, 1.372, 18.781], [-0.125, 4.119, 18.769], [-2.955, 4.08, 18.751], [-5.72, 4.132, 18.756], [-8.566, -1.431, 18.787], [-1.528, 2.738, 20.078], [-4.364, 2.717, 20.04], [-7.109, 2.762, 20.053], [-9.95, 2.72, 20.118], [-1.557, -0.031, 20.061], [-4.297, -0.016, 20.024], [-7.162, -0.06, 20.076], [-9.916, -0.027, 20.072]]}}], "notes_on_the_results": {"notes": ["in cells 1 and 2 the two interfaces together hold much more N than the semiconductor's formula gives, as the search could add and remove atoms; a real contact with less N to draw on could have another barrier", "at electron barriers under 0.29 eV the Fermi level is inside r²SCAN's own conduction band, whose electrons may hold the barrier up", "in 1 of its 2 cells the two crystals have mixed, so the interface isn't abrupt: the barrier there is that of the mixed layer found, and not of the contact's own crystal and face, and the interface energy includes the heat of that reaction, as far as this thin cell and short search let it go", "the search could add or remove atoms at the chemical potentials given, as if from a reservoir, and the interface energy includes what that gained; had the two crystals been their only source, with pure elements left over, the same cells would give 1.02 J/m², or less if those elements reacted in turn"]}, "run_times": ["structure search with the learned potential PET-MAD, 6 runs (110 to 209 atoms): 642 to 1,287 s each on 16 vCPUs (AMD EPYC).", "r²SCAN relaxation in our DFT code, 2 runs (152 to 209 atoms): 260 to 753 s each on 16 vCPUs (AMD EPYC).", "r²SCAN single point in our DFT code (152 atoms): 1,317 s on 16 vCPUs (AMD EPYC).", "r²SCAN single point in our DFT code (209 atoms): 268 s on 16 vCPUs (AMD EPYC)."]}